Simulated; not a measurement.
{"material": "amorphous Sb₅₈Se₄₂", "nominal_atomic_percent": {"Sb": 58.0, "Se": 42.0}, "how_its_cells_were_made": "A learned potential (a NEP) cooled 6 melts of about 100 atoms (starting temperature 1200 K) at 0.7 to 2.1 K/ps, under 0.3 GPa, and another, PET-MAD, annealed them. VASP, in r²SCAN+rVV10 without spin, then relaxed each glass's atoms and volume at 0 K. The melts were cooled under a load, which was chosen to bring six trial glasses near their measured densities. So fast a quench leaves more disorder than a real glass has, and the composition may really crystallise or unmix.", "cell": "Number 2 of 6. One cell's values scatter about the glass's.", "atoms_in_the_cell": {"Sb": 58, "Se": 42}, "structure": {"method": "A learned potential's quench, last relaxed in r²SCAN+rVV10 by our DFT code.", "cubic_cell_side_angstrom": 14.547, "positions_angstrom": {"Sb": [[13.15, 8.16, 1.0], [10.15, 7.38, 6.47], [2.07, 7.49, 9.9], [0.77, 7.2, 13.85], [6.22, 4.9, 6.11], [1.46, 0.03, 3.9], [5.7, 8.97, 6.18], [11.66, 12.54, 5.81], [11.14, 8.45, 11.46], [2.52, 4.24, 3.67], [12.86, 2.74, 3.77], [13.57, 5.13, 12.94], [5.91, 1.93, 9.65], [3.89, 11.13, 8.07], [11.28, 13.11, 0.01], [7.71, 3.07, 3.37], [13.82, 14.47, 11.57], [12.16, 11.15, 10.78], [4.48, 8.17, 13.92], [5.11, 14.47, 13.33], [2.63, 3.43, 8.34], [4.17, 9.39, 10.32], [14.04, 12.91, 7.32], [13.79, 13.6, 2.24], [13.02, 11.16, 3.68], [1.97, 9.47, 6.57], [10.13, 1.11, 5.84], [5.53, 14.36, 3.89], [12.91, 10.88, 13.66], [7.13, 7.6, 12.94], [7.1, 8.44, 10.16], [4.83, 5.83, 1.07], [8.62, 11.46, 3.56], [1.93, 12.43, 9.88], [3.62, 0.04, 6.27], [5.75, 10.2, 1.0], [2.72, 10.92, 12.26], [7.12, 12.44, 9.98], [1.14, 3.87, 11.4], [5.91, 5.65, 9.95], [7.42, 0.37, 11.59], [7.81, 8.9, 2.44], [10.78, 5.19, 1.87], [9.3, 1.34, 1.52], [13.07, 6.5, 10.45], [10.2, 3.16, 10.84], [8.54, 12.56, 13.75], [14.43, 10.6, 9.08], [8.46, 9.73, 14.33], [0.8, 12.19, 0.2], [2.19, 2.19, 13.55], [13.61, 2.25, 8.16], [7.78, 3.57, 13.82], [10.38, 11.08, 7.95], [3.5, 10.86, 3.17], [8.55, 2.4, 8.55], [13.43, 8.12, 4.85], [14.39, 5.14, 4.6]], "Se": [[4.52, 6.15, 7.74], [1.6, 11.54, 5.04], [12.51, 8.32, 7.26], [3.78, 2.59, 6.06], [5.88, 11.27, 4.96], [10.69, 0.22, 3.4], [3.3, 0.72, 11.66], [5.43, 14.36, 8.26], [11.06, 7.78, 3.96], [5.22, 4.17, 13.6], [7.55, 13.06, 1.77], [8.84, 9.64, 6.41], [3.53, 8.17, 4.88], [8.04, 5.27, 1.14], [8.98, 11.23, 11.34], [5.4, 2.1, 2.55], [1.49, 2.18, 2.45], [8.07, 4.93, 7.97], [13.59, 5.61, 2.04], [11.31, 14.41, 12.23], [7.16, 7.03, 4.91], [8.69, 5.04, 11.85], [11.04, 6.97, 14.5], [3.51, 13.41, 2.26], [13.87, 1.09, 5.5], [3.5, 5.94, 11.39], [12.51, 14.32, 8.92], [1.39, 1.14, 8.63], [11.47, 4.77, 9.22], [13.47, 2.45, 10.95], [5.18, 11.99, 12.54], [10.85, 3.59, 5.24], [8.71, 13.04, 7.92], [0.59, 4.72, 7.44], [10.9, 10.92, 2.14], [11.02, 3.02, 0.42], [7.56, 1.39, 5.46], [9.61, 7.62, 9.55], [0.53, 8.73, 11.7], [2.31, 5.3, 1.27], [0.0, 0.9, 14.04], [1.59, 9.99, 1.41]]}}, "density": {"method": "The volume that VASP's r²SCAN+rVV10 gave after the learned potential's quench.", "known_error": "It was about 4% under the measured density in 32 chalcogenide glasses and films.", "g_per_cm3": 5.6}, "thermal_conductivity": {"method": "Calculated by the harmonic theory of Allen and Feldman, in r²SCAN+rVV10 without spin, by our plane-wave PAW DFT code. That relaxed the cell's atoms again at its volume, to 0.003 eV/Å, and found its force constants by perturbation theory, at 300 eV and Γ. They were interpolated to 4×4×4 wavevectors, with the long-ranged forces of the Born charges. A mode's diffusivity sums its couplings to the others by the heat flux, and we gave that sum's delta function a Gaussian's standard deviation of 0.32 meV, which is four spacings of the lower half of the modes. The modes have Bose–Einstein statistics, and the structure is frozen at every temperature. Anharmonicity, the long free paths of sound waves, any electrons' heat and a film's interfaces are left out.", "known_error": "It usually reads low, and it failed its check on changes. For about 35 chalcogenide glasses and films at room temperature, it gave a median of about 0.75 of the measured value, and 0.6 to 1.15 for eight in ten. Most bulk selenides read about 0.7, as did Ge₂Sb₂Te₅, the best-measured film, while one laboratory's films and two Te-rich glasses mostly read high. It followed the changes among bulk Ge–Ga–Se glasses, but among like tellurides it did worse than assuming none. Other temperatures are unchecked, and many such glasses soften or crystallise below 600 K.", "cautions": ["Some of these results are doubtful; see the notes after them."], "at_300_k_w_per_m_k": 0.183, "along_x_y_and_z_at_300_k_w_per_m_k": [0.205, 0.165, 0.178], "by_temperature_w_per_m_k": {"100 K": 0.168, "150 K": 0.176, "200 K": 0.18, "250 K": 0.182, "300 K": 0.183, "400 K": 0.184, "500 K": 0.184, "600 K": 0.184}, "notes_on_the_results": {"cautions": ["In this cell, some interpolated modes away from Γ are imaginary, and are left out."]}}, "dielectric_response": {"method": "Perturbation theory in r²SCAN+rVV10 by our DFT code, on one shifted k-point, with the ions' part from the harmonic modes at Γ. One soft mode can dominate that part in a cell.", "known_error": "These weren't checked against measurements, and defect levels in a quenched cell's gap can inflate them. In 99 chalcogenide cells the electronic constant was a median 6% above that of a method in VASP, and the static one 9%. In this cell, the program warned that the k-points may be too few for this response.", "electronic_dielectric_constant": 17.8, "static_dielectric_constant": 46.7, "mean_born_charges_e": {"Sb": 1.88, "Se": -2.6}}, "notes_on_the_results": {"remarks": ["1 of the 6 melts showed Bragg peaks at first, and ended amorphous only when cooled again, faster."]}, "run_times": ["r²SCAN+rVV10 relaxation, perturbation theory with a field and Allen–Feldman sums in our DFT code (100 atoms): 1,341 s on 16 vCPUs (AMD EPYC)."]}